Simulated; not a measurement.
{"formula": "ReBr5", "space_group": "P-1", "property": "relaxed structure and formation energy", "method": {"name": "r²SCAN+rVV10", "program": "dft", "known_error": "On crystals of molecules or chains in our tests, it missed measured formation enthalpies by 0.07 eV per atom and volumes by 3% on average. Its competing phases and elements may have used any of our builds. Put on one zero, their energies agreed within 0.13 meV per atom in nine of ten, but about one magnetic run in fifty ended in another state."}, "notes": ["A learned potential took the relaxation's first steps, and DFT finished it. No distortion of lower symmetry was looked for, except any that an order of spins or orbitals brings, so the crystal may be unstable against one.", "The values with spin–orbit coupling rest on a further run, with no atom moved and the spins started along c. All the others leave it out.", "The hull is built from a list of measured and predicted phases of these elements, in the same method. Most of those were relaxed by a learned potential and then loosely by DFT, which in a few left the potential's cell as it was.", "In our tests the cohesive energies of 22 transition metals missed by 0.4 eV per atom on average, and a compound carries its elements' errors in proportion.", "The states at the Fermi level are averaged over about 0.1 eV.", "The cohesive energy is relative to free atoms, and not to free molecules.", "A label such as Br1 counts that element's sites, in the structure's order.", "The formation energy is relative to hcp Re and solid Br₂.", "Our list of phases has no other structure of this formula, so none was compared.", "The crystal's molecules are separate and have unpaired electrons, so the run could miss a gap that needs those to stay on their own molecules, or the molecules to distort or pair up.", "Without a U, r²SCAN+rVV10 can turn an insulating oxide or halide with moments into a metal.", "The magnetic orders were compared without spin–orbit coupling, which is strong on Re, and can change which is lowest.", "r²SCAN+rVV10 can give a metal moments that are too large, or that the real one lacks, and can choose the wrong order."], "values": {"formation_energy_eV_per_atom": -0.356, "energy_above_hull_meV_per_atom": 0, "cohesive_energy_eV_per_atom": 2.92, "band_gap_eV": 0.0, "states_at_fermi_level_per_eV_per_atom": 0.49, "unenhanced_sommerfeld_coefficient_mJ_per_K2_per_mol_of_atoms": 1.15, "density_g_per_cm3": 5.71, "volume_Å3_per_atom": 28.4, "magnetic_order": "ferromagnetic", "kind_of_order_is_decided_in_this_method": true, "net_moment_μB_per_formula_unit": 2.0, "formation_energy_with_spin_orbit_eV_per_atom": -0.349, "band_gap_with_spin_orbit_eV": 0.0, "states_at_fermi_level_with_spin_orbit_per_eV_per_atom": 0.5, "dimensions_of_bonding": 0, "is_polar": false, "nearest_neighbours_Å": {"Re–Br": 2.4}, "neighbours": {"Re": "6 Br at 2.40 to 2.63 Å [ReBr₆ octahedron, angles 83 to 97°]", "Br1": "1 Re at 2.40 Å", "Br2": "1 Re at 2.43 Å", "Br3": "2 Re at 2.62 and 2.63 Å (97° apart)", "Br4": "1 Re at 2.43 Å", "Br5": "1 Re at 2.41 Å"}, "shortest_distances_of_other_pairs_Å": {"Re–Re": 3.92}, "lowest_mixture_of_other_formulas": [{"formula": "ReBr6", "space_group": "R-3", "share_of_atoms": 0.583, "formation_energy_eV_per_atom": -0.303, "structure_is_by_analogy": true}, {"formula": "ReBr4", "space_group": "P2/c", "share_of_atoms": 0.417, "formation_energy_eV_per_atom": -0.393, "structure_is_by_analogy": true}], "energy_above_that_mixture_meV_per_atom": -16}, "structure": {"cell": {"a": 6.351, "b": 6.876, "c": 9.361, "alpha": 109, "beta": 90.3, "gamma": 116.39}, "sites": [["Re", "2i", 0.1009, 0.2103, 0.2159], ["Br", "2i", 0.0739, 0.8141, 0.5596], ["Br", "2i", 0.1276, 0.6173, 0.8506], ["Br", "2i", 0.2526, 0.1955, 0.9538], ["Br", "2i", 0.3133, 0.0013, 0.244], ["Br", "2i", 0.4458, 0.5845, 0.3421]], "relaxed_in": "r²SCAN+rVV10", "before_relaxation": {"source": "a calculated one from the Open Quantum Materials Database", "space_group": "P-1", "cell": {"a": 6.599, "b": 7.135, "c": 9.643, "alpha": 109.38, "beta": 90.63, "gamma": 116.29}, "sites": [["Re", "2i", 0.101, 0.2089, 0.2127], ["Br", "2i", 0.071, 0.8145, 0.5696], ["Br", "2i", 0.1173, 0.6222, 0.8536], ["Br", "2i", 0.2435, 0.1848, 0.956], ["Br", "2i", 0.3023, 0.0033, 0.242], ["Br", "2i", 0.4382, 0.5711, 0.3362]]}}, "notes_on_the_results": {"notes": ["Through its 6 Br, Re shares an edge with 1 Re.", "The strongest bonds, judged by their lengths, form separate Re₂Br₁₀ groups, and the shortest contact between those is Br–Br at 3.56 Å."]}, "run_times": {"relaxation_and_ground_state": ["The learned potential PET-MAD, first guess at the structure, which DFT may not use (12 atoms): 18 s on 4 vCPUs (AMD EPYC).", "r²SCAN+rVV10 single point, 27 runs: from 6 s (12 atoms, 75 k-points, light settings) to 40 s (48 atoms, 20 k-points, spin-polarised, light settings) on 16 vCPUs (Intel Xeon), summing to 8.7 min.", "r²SCAN+rVV10 relaxation, 5 runs (spin-polarised): from 36 s (12 atoms, 280 k-points, 2 steps) to 2.0 min (12 atoms, 320 k-points, 2 steps) on 16 vCPUs (Intel Xeon), summing to 7.0 min.", "r²SCAN+rVV10 single point with band energies, 3 runs (12 atoms, 320 k-points, spin-polarised): from 36 s (bands at 15 k-points) to 84 s (bands at 379 k-points) on 16 vCPUs (Intel Xeon), summing to 2.7 min.", "r²SCAN+rVV10 single point with density of states (12 atoms, 75 k-points, 600-point k-mesh for the density of states, spin-polarised): 21 s on 16 vCPUs (Intel Xeon).", "r²SCAN+rVV10+SOC single point with density of states (12 atoms, 75 k-points, 600-point k-mesh for the density of states): 2.0 min on 16 vCPUs (Intel Xeon).", "Together these used 5.5 vCPU-hours."]}}